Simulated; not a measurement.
{"formula": "Y2CrMnSi2C", "space_group": "Cm", "property": "electric field gradients and quadrupole couplings", "method": {"name": "r²SCAN", "program": "dft", "known_error": "In our tests on 74 crystals, none a known magnet or with a U, 83 quadrupole couplings lay typically 10% from the measured ones, but small ones can be far off, and in four salts with nearly degenerate d orbitals Fe's Mössbauer splittings were mostly 1.6 to 3 times too large."}, "notes": ["The gradients are for atoms at rest. Vzz is the tensor's principal value of largest size. A coupling is the size of eQVzz/h, for the isotope's tabulated quadrupole moment Q (Stone, IAEA, INDC(NDS)-0833, 2021). A site's number counts its element's sites in the structure's order.", "The gradients are those of the magnetic state, whose order, uneven filling of the orbitals or slight distortion can give a site a gradient or an asymmetry that the structure's symmetry forbids. Where it makes a site's atoms differ, the largest is given. An NQR line leaves out the hyperfine field of that order, which would split it.", "The remaining notes are on the crystal's structure and ground state.", "r²SCAN puts the magnetic metals Cr, Fe and Co too low in energy beside many of their compounds, so one that has been made can seem unstable, most of all where that element is among its competing phases.", "r²SCAN can give a metal moments that are too large, or that the real one lacks, and can choose the wrong order."], "caution": "Some of these results are doubtful; see the notes after them.", "structure": {"cell": {"a": 10.852, "b": 3.815, "c": 7.024, "beta": 127.37}, "sites": [["Y", "2a", 0, 0, 0], ["Y", "2a", 0.1377, 0, 0.5794], ["Cr", "2a", 0.3645, 0, 0.2056], ["Mn", "2a", 0.7724, 0, 0.3719], ["Si", "2a", 0.4295, 0, 0.6127], ["Si", "2a", 0.7056, 0, 0.9645], ["C", "2a", 0.567, 0, 0.2895]], "relaxed_in": "r²SCAN", "starting_structure": "a calculated one from the Open Quantum Materials Database"}, "values": {"sites": {"Y1": {"Vzz_1e21_V_per_m2": -2.56, "asymmetry": 0.93}, "Y2": {"Vzz_1e21_V_per_m2": 2.86, "asymmetry": 0.82}, "Cr": {"Vzz_1e21_V_per_m2": -3.65, "asymmetry": 0.5, "isotope": "53Cr", "quadrupole_coupling_size_MHz": 13.2, "highest_NQR_line_MHz": 6.89}, "Mn": {"Vzz_1e21_V_per_m2": -4.35, "asymmetry": 0.42, "Vzz_axis": "towards a neighbouring C", "isotope": "55Mn", "quadrupole_coupling_size_MHz": 34.7, "highest_NQR_line_MHz": 10.1}, "Si1": {"Vzz_1e21_V_per_m2": 2.74, "asymmetry": 0.3}, "Si2": {"Vzz_1e21_V_per_m2": 2.42, "asymmetry": 0.58}, "C": {"Vzz_1e21_V_per_m2": -2.11, "asymmetry": 0.45}}}, "ground_state": {"method": "r²SCAN", "program": "dft", "energy_above_hull_meV_per_atom": 3, "magnetic_order": "ferrimagnetic"}, "notes_on_the_results": {"notes": ["By Löwdin's projections, Mn's d orbitals hold 5.70 electrons, and dxy + dx²−y² − (dxz + dyz)/2 − dz² is +0.07, with z along the axis of Vzz. These counts move charge from anions to cations, so they compare only between sites with like neighbours, and to about 0.03 electron. A positive imbalance makes Vzz more positive, but uneven p orbitals, which aren't counted, often outweigh it.", "At Y1, Y2, Cr, Si1, Si2 and C, a coarser mesh of k-points may change the gradient by up to a quarter, or by 0.04 × 10²¹ V/m² where it is small.", "Where the asymmetry is near 1, Vzz's sign and axis say little."]}, "run_times": {"this_property": ["r²SCAN single point with electric field gradients, 2 runs (7 atoms, spin-polarised): 2.3 min (1,728 k-points) and 3.2 min (3,600 k-points) on 16 vCPUs (AMD EPYC).", "r²SCAN single point (7 atoms, 756 k-points, spin-polarised): 74 s on 16 vCPUs (AMD EPYC).", "Together these used 1.8 vCPU-hours."]}}